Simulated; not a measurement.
{"formula": "SrBi", "space_group": "P6_3/mmc", "property": "plasma frequency and Fermi velocity", "method": {"name": "r²SCAN+rVV10", "program": "The DFT code and BoltzTraP2 26.3.1", "known_error": "In our tests on 28 metals, its plasma frequencies missed the measured ones by 13% in the median and were mostly too high, most of all in the magnets Fe and FeSn, at 1.7 and 2.6 times the measured."}, "caution": "Some of these results are doubtful; see the notes after them.", "values": {"plasma_frequency_eV": null, "rms_fermi_velocity_1e5_m_per_s": null, "resistivity_times_mean_free_path_1e-16_ohm_m2": null}, "structure": {"cell": {"a": 5.17, "c": 6.754}, "sites": [["Sr", "2c", "1/3", "2/3", 0.25], ["Bi", "2a", 0, 0, 0]], "relaxed_in": "r²SCAN+rVV10", "starting_structure": "a calculated one from the Alexandria database"}, "ground_state": {"method": "r²SCAN+rVV10", "program": "dft", "energy_above_hull_meV_per_atom": 6, "magnetic_order": "none"}, "notes_on_the_results": {"notes": ["The sums over the Fermi surface are at 300 K, without spin–orbit coupling. The plasma frequency is Drude's, unscreened. All electrons are taken to have one mean free path λ, which isn't calculated. Correlations that make electrons heavier are left out. The figures below failed a check, so they are only a guide, and aren't given as values.", "The plasma frequency is 1.17 eV in the ab plane and 7.52 along c, with a root mean square of 4.44. The root-mean-square velocity is 10.6 × 10⁵ m/s. On their own k-mesh, these sums have 0.26 states per eV and atom at the Fermi level.", "The resistivity times λ is 135 × 10⁻¹⁶ Ω m² in the ab plane and 13.1 along c, with a harmonic mean of 32.8.", "These figures aren't settled: between the two densest k-meshes that were used, the lowest, the middle and the highest plasma frequency differ by 0.00, 0.00 and 0.50 eV, and their root mean square by 6%.", "A check of the slopes at some points suggests that the interpolation makes the plasma frequency about 5% too high.", "The remaining notes are on the crystal's structure and ground state.", "Spin–orbit coupling takes the ground state's density of states at the Fermi level from 0.28 to 0.43 per eV per atom."]}, "run_times": {"this_property": ["r²SCAN+rVV10 single point with band energies, 2 runs (4 atoms, 384 k-points): 10 s (bands at 48 k-points) and 18 s (bands at 126 k-points) on 4 vCPUs (AMD EPYC).", "r²SCAN+rVV10 single point with band energies, 14 runs (4 atoms, 384 k-points): from 7 s (bands at 296 k-points) to 37 s (bands at 4,256 k-points) on 16 vCPUs, summing to 4.4 min.", "BoltzTraP2, band interpolation and Boltzmann transport, 5 runs (4 atoms, 3 bands): from 3 s (48 irreducible k-points) to 24 s (1,680 irreducible k-points) on 4 vCPUs (Intel Xeon), summing to 42 s.", "BoltzTraP2, band interpolation and Boltzmann transport, 2 runs (4 atoms, 3 bands): 2.4 min (4,680 irreducible k-points) and 16 min (12,768 irreducible k-points) on 32 vCPUs (AMD EPYC).", "Together these used 11 vCPU-hours."]}}